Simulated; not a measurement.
{"series": "desorption of a radical, as the face changes (reaction: H* → H(g); crystal: GaP; cover of the other sites: none; other atom's group: nothing; at a surface Ga atom)", "what_changes": "the face", "about": "These values are gathered from the members' own records, and the series may have further members that aren't given here. A pair of members is compared in the methods that have both. The methods disagree on it if two put it in opposite orders, each by more than any stated margin, and it's otherwise too close to tell if one is within that margin. Signs are counted likewise. A percentage is null where the mean size is within the margin. Agreement between methods doesn't show that they're right.", "quantities": [{"quantity": "the desorption energy, in eV", "methods_and_checks": ["Plane-wave PAW DFT on slabs in the DFT code, with no zero-point terms. A learned potential proposed the structures, r²SCAN+rVV10 converged them, and any other method is a single point on those. Too few measurements were found to check this sort of step. Against the measured barrier to methyl's desorption from GaAs(001), whose face and coverage needn't be ours, r²SCAN+rVV10 was 0.37 eV too low (19% of its size). On the same structures the error was 0.26 eV (13%) in HSE06-D3(BJ), 0.36 eV (18%) in rev-vdW-DF2, 0.74 eV (38%) in RPBE. RPBE has no dispersion term, so can put a state that dispersion binds, as it does a large adsorbed molecule, far too high. The methods' agreement is therefore also counted without it."], "members": [{"member": "(001)-2×4 with mixed dimers", "r²SCAN+rVV10": 1.74, "HSE06-D3(BJ)": 1.58, "rev-vdW-DF2": 1.75, "RPBE": 1.54}, {"member": "(110)", "r²SCAN+rVV10": 1.57, "HSE06-D3(BJ)": 1.42, "rev-vdW-DF2": 1.6, "RPBE": 1.33}], "agreement": {"margin": 0.03, "all methods but RPBE": {"on_each_member's_sign": {"agree": 2, "disagree": 0}, "on_each_pair's_order": {"agree": 1, "disagree": 0}}, "all methods": {"on_each_member's_sign": {"agree": 2, "disagree": 0}, "on_each_pair's_order": {"agree": 1, "disagree": 0}}, "HSE06-D3(BJ) against r²SCAN+rVV10": {"on_each_member's_sign": {"agree": 2, "disagree": 0}, "on_each_pair's_order": {"agree": 1, "disagree": 0}, "mean_difference": -0.155, "mean_absolute_difference_as_percent_of_the_mean_size": 9.4, "mean_absolute_difference_in_changes_between_members_as_percent_of_their_mean_size": 5.9}, "rev-vdW-DF2 against r²SCAN+rVV10": {"on_each_member's_sign": {"agree": 2, "disagree": 0}, "on_each_pair's_order": {"agree": 1, "disagree": 0}, "mean_difference": 0.02, "mean_absolute_difference_as_percent_of_the_mean_size": 1.2, "mean_absolute_difference_in_changes_between_members_as_percent_of_their_mean_size": 11.8}, "RPBE against r²SCAN+rVV10": {"on_each_member's_sign": {"agree": 2, "disagree": 0}, "on_each_pair's_order": {"agree": 1, "disagree": 0}, "mean_difference": -0.22, "mean_absolute_difference_as_percent_of_the_mean_size": 13.3, "mean_absolute_difference_in_changes_between_members_as_percent_of_their_mean_size": 23.5}}}]}